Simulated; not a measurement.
{"formula": "BaZnMo2O8", "space_group": "P-3m1", "property": "elastic stiffness", "method": {"name": "r²SCAN, from the stresses under strains of about 1% with the atoms relaxed, at 0 K", "program": "dft", "known_error": "In our tests of r²SCAN on semiconductors and insulators without moments, the bulk modulus was typically 6% from the measured one (167 crystals), and the shear modulus 4%, mostly too high (57)."}, "notes": ["The constants are the independent ones, in Voigt's notation, with x along a and y in the plane of a and b.", "The first three moduli are a polycrystal's, as Hill's means of Reuss's and Voigt's bounds, and they give the sound speeds and the Debye temperature. The hydrostatic bulk modulus is a single crystal's, in the limit of zero pressure. The minimum conductivity is Cahill's estimate of what vibrations alone would carry in the same solid fully disordered, at high temperature, and isn't the crystal's.", "An elastically stable crystal can still have unstable vibrations.", "The remaining notes are on the crystal's structure and ground state.", "In a wide-gap oxide of Ti, V, Nb, Ta, Mo or W, the gap in r²SCAN is typically 0 to 15% below the measured edge of absorption, by our tests."], "structure": {"cell": {"a": 5.728, "c": 7.118}, "sites": [["Ba", "1a", 0, 0, 0], ["Zn", "1b", 0, 0, 0.5], ["Mo", "2d", "1/3", "2/3", 0.2471], ["O", "2d", "1/3", "2/3", 0.0014], ["O", "6i", 0.1626, 0.8374, 0.3195]], "relaxed_in": "r²SCAN", "starting_structure": "a calculated one from the Alexandria database"}, "values": {"bulk_modulus_GPa": 64.4, "shear_modulus_GPa": 21.4, "young_modulus_GPa": 57.7, "poisson_ratio": 0.35, "elastically_stable": true, "elastic_constants_GPa": {"C11": 110, "C12": 63.7, "C13": 41.8, "C33": 80.5, "C44": 18.3, "C14": 4.4}, "density_g_per_cm3": 4.29, "hydrostatic_bulk_modulus_GPa": 62.6, "bulk_modulus_bounds_GPa": [62.6, 66.1], "shear_modulus_bounds_GPa": [20.6, 22.2], "universal_anisotropy_index": 0.44, "bulk_over_shear_modulus": 3.01, "young_moduli_along_x_y_z_GPa": [66.0, 66.0, 60.4], "linear_compressibilities_along_x_y_z_per_TPa": [3.69, 3.69, 8.59], "longitudinal_sound_speed_km_per_s": 4.65, "transverse_sound_speed_km_per_s": 2.23, "mean_sound_speed_km_per_s": 2.51, "debye_temperature_K": 291, "minimum_lattice_thermal_conductivity_W_per_m_K": 0.77}, "ground_state": {"method": "r²SCAN", "program": "dft", "energy_above_hull_meV_per_atom": 33, "magnetic_order": "none"}, "run_times": {"this_property": ["r²SCAN relaxation in a fixed cell for the elastic constants, 4 runs (12 atoms, 100 k-points): from 9 s (4 steps) to 14 s (6 steps) on 16 vCPUs (AMD EPYC), summing to 45 s.", "r²SCAN relaxation in a fixed cell for the elastic constants (12 atoms, 100 k-points, 2 steps): 11 s on 4 vCPUs (AMD EPYC).", "Together these used 13 vCPU-minutes."]}}